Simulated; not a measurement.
{"formula": "Ni5RhGa2", "space_group": "Pbam", "property": "plasma frequency and Fermi velocity", "method": {"name": "r²SCAN", "program": "The DFT code and BoltzTraP2 26.3.1", "known_error": "In our tests on 28 metals, its plasma frequencies missed the measured ones by 13% in the median and were mostly too high, most of all in the magnets Fe and FeSn, at 1.7 and 2.6 times the measured."}, "notes": ["BoltzTraP2 interpolated the bands from 1285 irreducible k-points. The sums over the Fermi surface are at 300 K, without spin–orbit coupling. The plasma frequency is Drude's, unscreened. All electrons are taken to have one mean free path λ, which isn't calculated. Correlations that make electrons heavier are left out.", "These are the figures of the magnetic order that is given, and can change much with that order.", "The remaining notes are on the crystal's structure and ground state.", "r²SCAN can give a metal moments that are too large, or that the real one lacks, and can choose the wrong order."], "structure": {"cell": {"a": 5.139, "b": 10.252, "c": 3.531}, "sites": [["Ni", "2a", 0, 0, 0], ["Ni", "4g", 0.0177, 0.2466, 0], ["Ni", "4h", 0.2331, 0.8707, 0.5], ["Rh", "2c", 0, 0.5, 0], ["Ga", "4h", 0.2451, 0.6271, 0.5]], "relaxed_in": "r²SCAN", "starting_structure": "a calculated one from the Alexandria database"}, "values": {"plasma_frequency_eV": 3.83, "rms_fermi_velocity_1e5_m_per_s": 3.32, "resistivity_times_mean_free_path_1e-16_ohm_m2": 12.8, "lowest_plasma_frequency_eV": 3.57, "highest_plasma_frequency_eV": 4.18, "resistivity_times_mean_free_path_along_best_axis_1e-16_ohm_m2": 10.5, "resistivity_times_mean_free_path_along_worst_axis_1e-16_ohm_m2": 14.5, "spin_polarisation_of_current_percent": 18}, "ground_state": {"method": "r²SCAN", "program": "dft", "energy_above_hull_meV_per_atom": 47, "magnetic_order": "ferromagnetic"}, "notes_on_the_results": {"notes": ["The plasma frequency is 4.18 eV along c, 3.71 along b and 3.57 along a, with a root mean square of 3.83.", "The resistivity times λ is 10.5 × 10⁻¹⁶ Ω m² along c, 14.3 along a and 14.5 along b, with a harmonic mean of 12.8.", "The mean plasma frequency is 2.94 eV for the majority spin and 2.45 eV for the minority spin, which add in squares. In these sums the two spins have 0.14 and 0.45 states per eV and atom, with root-mean-square velocities of 5.15 and 2.45 × 10⁵ m/s. With one relaxation time, the current's spin polarisation is 18%, in favour of the majority spin."]}, "run_times": {"this_property": ["r²SCAN single point with band energies, 11 runs (16 atoms, 480 k-points, spin-polarised): from 38 s (bands at 198 k-points) to 2.5 min (bands at 321 k-points) on 16 vCPUs, summing to 13 min.", "BoltzTraP2, band interpolation and Boltzmann transport, 4 runs (16 atoms): from 10 s (24 bands, 88 irreducible k-points) to 25 s (26 bands, 1,285 irreducible k-points) on 4 vCPUs (AMD EPYC), summing to 57 s.", "Together these used 3.4 vCPU-hours."]}}